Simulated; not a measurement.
{"formula": "C9H9ClO", "space_group": "Fdd2", "property": "effective masses", "method": {"name": "r²SCAN+rVV10 without spin–orbit coupling or phonons, as the bare bands' conductivity masses, averaged over each edge's carriers at 300 K", "program": "The DFT code and BoltzTraP2 26.3.1"}, "notes": ["A carrier's mass is the harmonic mean over directions.", "The distance to the next band is the least at one k-point, among the states within 0.1 eV of the edge.", "Values are capped at 50 mₑ. A heavier mass is only rough, and the interpolation's noise can make it far too light.", "The remaining notes are on the crystal's structure and ground state.", "In a crystal of molecules, the gap in r²SCAN+rVV10 was typically 35 to 45% narrower than by G₀W₀ in our tests."], "structure": {"cell": {"a": 18.364, "b": 44.989, "c": 3.807}, "sites": [["C", "16b", 0.0411, 0.1872, 0], ["C", "16b", 0.0547, 0.2166, 0.9169], ["C", "16b", 0.0745, 0.1338, 0.0167], ["C", "16b", 0.079, 0.4522, 0.9159], ["C", "16b", 0.0914, 0.165, 0.9166], ["C", "16b", 0.0937, 0.4227, 0.9974], ["C", "16b", 0.0973, 0.0786, 0.9879], ["C", "16b", 0.1199, 0.2237, 0.7512], ["C", "16b", 0.1242, 0.3595, 0.1573], ["H", "16b", 0.0088, 0.319, 0.6343], ["H", "16b", 0.0157, 0.2338, 0.9807], ["H", "16b", 0.029, 0.4584, 0.7843], ["H", "16b", 0.0451, 0.0746, 0.8585], ["H", "16b", 0.0539, 0.4059, 0.9264], ["H", "16b", 0.072, 0.3635, 0.2893], ["H", "16b", 0.0887, 0.0756, 0.2693], ["H", "16b", 0.1142, 0.3117, 0.1487], ["H", "16b", 0.1116, 0.362, 0.8787], ["O", "16b", 0.0199, 0.1283, 0.1904], ["Cl", "16b", 0.113, 0.0105, 0.3916]], "relaxed_in": "r²SCAN+rVV10", "starting_structure": "a measured one from the Crystallography Open Database"}, "values": {"electron_mass_mₑ": 4.8, "electron_masses_by_direction_mₑ": {"along c": 2.1, "along a": 6.8, "along b": "over 50"}, "electron_density_of_states_mass_mₑ": 6.0, "effective_density_of_conduction_states_at_300_K_per_cm3": 3.7e+20, "conduction_bottom_at": "Γ", "distance_to_the_next_conduction_band_eV": 0.0, "hole_mass_mₑ": 5.0, "hole_masses_by_direction_mₑ": {"along a": 2.3, "along c": 6.4, "along b": "over 50"}, "hole_density_of_states_mass_mₑ": 5.7, "effective_density_of_valence_states_at_300_K_per_cm3": 3.4e+20, "valence_top_at": "Γ", "distance_to_the_next_valence_band_eV": 0.0}, "ground_state": {"method": "r²SCAN+rVV10", "program": "dft", "energy_above_hull_meV_per_atom": 173, "magnetic_order": "none"}, "notes_on_the_results": {"notes": ["Electrons, whose edge lies at Γ: 2.14 mₑ along c, 6.81 along a and 83 along b, with a harmonic mean of 4.79. Their density-of-states mass, with all bands and valleys, is 6.01 mₑ. At the edge's own wavevector, the next band lies 0.03 eV higher. Among the states within 0.1 eV of the edge, that vertical distance falls to zero.", "Holes, whose edge lies at Γ: 2.29 mₑ along a, 6.42 along c and 270 along b, with a harmonic mean of 5.04. Their density-of-states mass, with all bands and valleys, is 5.66 mₑ. At the edge's own wavevector, the next band lies 0.01 eV lower. Among the states within 0.1 eV of the edge, that vertical distance falls to zero.", "The remaining notes are on the crystal's structure and ground state.", "Its volume ends 6% smaller than in the measured structure from which it began. The calculation leaves out thermal and zero-point expansion."], "on_the_method": {"known_error": "We have no test on crystals of molecules or on bands as narrow as its electrons' and holes', whose masses depend strongly on the functional, and whose real carriers often hop as small polarons."}}, "run_times": {"this_property": ["r²SCAN+rVV10 single point with band energies, 6 runs (80 atoms, 36 k-points): from 19 s (bands at 2 k-points) to 3.8 min (bands at 249 k-points) on 16 vCPUs, summing to 15 min.", "BoltzTraP2, band interpolation and Boltzmann transport (80 atoms, 12 bands, 450 irreducible k-points): 4 s on 4 vCPUs (Intel Xeon).", "Together these used 4.0 vCPU-hours."]}}